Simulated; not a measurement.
{"formula": "FeB4", "space_group": "Pnnm", "property": "dilute substitutional solute", "of": {"solute": "O", "on_the_site_of": "B"}, "method": {"name": "r²SCAN supercell, relaxed in a fixed cell and corrected for its strain", "program": "dft", "known_error": "In pure non-magnetic metals, plain r²SCAN missed 22 measured heats of solution by 0.13 eV on average and up to 0.5, 32 changes of volume by 0.6 Å³ and up to 3.8, with transition metals' the worst, and 18 bindings with a vacancy by 0.07 eV and up to 0.2, and all three heats at saturation were 0.3 to 0.7 eV too high; no compound was checked; no magnet was checked in this functional."}, "notes": ["An element's sites are numbered in the order in which the structure lists them.", "The remaining notes are on the crystal's structure and ground state.", "The measured crystal that matches it was made under high pressure, and may be only metastable at normal pressure.", "r²SCAN puts the magnetic metals Cr, Fe and Co too low in energy beside many of their compounds, so one that has been made can seem unstable, most of all where that element is among its competing phases."], "caution": "The crystal's structure or ground state is in some doubt; see the notes after the results.", "values": {"replaces": "B", "site": ["B", "4g", 0.2478, 0.6874, 0], "heat_of_solution_from_its_element_eV": -0.89, "chemical_potential_of_the_replaced_atom_for_that_heat_from_its_element_eV": 0.0, "heat_of_solution_at_saturation_eV": 4.38, "change_of_volume_Å3_per_solute_atom": 3.7}, "structure": {"cell": {"a": 4.516, "b": 5.251, "c": 2.997}, "sites": [["Fe", "2a", 0, 0, 0], ["B", "4g", 0.1618, 0.3731, 0], ["B", "4g", 0.2478, 0.6874, 0]], "relaxed_in": "r²SCAN", "starting_structure": "a measured one from the Crystallography Open Database"}, "ground_state": {"method": "r²SCAN", "program": "dft", "energy_above_hull_meV_per_atom": 14, "magnetic_order": "ferromagnetic", "kind_of_order_is_decided_in_this_method": false}, "notes_on_the_results": {"notes": ["One atom of O took the place of one of B in a ferromagnetic supercell of 100 atoms that repeats every 9.2 Å, and the atoms were relaxed in the fixed cell. Each of two unlike sites was calculated.", "Its heat of solution on B2 is −0.89 eV, counted from O₂ molecules, so dissolving it gives off heat. That is for the growth of the host that favours the solute most, with a chemical potential, counted from the element at 0 K, of 0.00 eV for B, in equilibrium with elemental B. The heat would be −0.45 eV on B1. At saturation the heat on B2 is 4.38 eV, with chemical potentials, counted from the elements at 0 K, of −5.27 eV for O and 0.00 eV for B, in equilibrium with elemental B and solid B₆O from the Materials Project. The higher the heat at saturation, the less dissolves there. The other elements' sites weren't calculated, and may be cheaper.", "With the O on B2, relaxing moves the nearest atoms: 4 B by between 0.03 Å inwards and 0.16 Å outwards; 1 Fe by 0.21 Å outwards. The O ends 0.69 Å off the site, and as nearest neighbours has 2 B at 1.47 Å. By the cell's stress and the host's bulk modulus, each atom of O would swell the crystal by 3.7 Å³, or 51% of a mean atom's volume. For the fixed cell's strain, 0.01 eV has been taken off its energy there. The O has next to no moment. It changes the crystal's net moment by −1.76 μB.", "On B1 the O would change the volume by +4.8 Å³, ends 1.00 Å off the site, and has 3 B at 1.42 Å.", "No site between the atoms was calculated. Each cell was relaxed again after the O had been pushed 0.3 Å off its place, so that no symmetry could hold it. That gained no more than 0.02 eV. A lower form may still have been missed. Zero-point motion and the entropy of vibrations are left out.", "The remaining notes are on the crystal's structure and ground state.", "The magnetic order is undecided, since the lowest states are too close to rank with confidence. DFT often gives a metal weak moments that the real one lacks, so this one's may not be real."]}, "run_times": {"this_property": ["Choice of a supercell: 2 s on 16 vCPUs (AMD EPYC).", "r²SCAN single point (10 atoms, 1,920 k-points, spin-polarised): 48 s on 16 vCPUs (AMD EPYC).", "r²SCAN single point, 4 runs: from 42 s (10 atoms, 1,920 k-points, spin-polarised) to 9.2 min (100 atoms, 192 k-points, spin-polarised) on 16 vCPUs (AMD EPYC), summing to 15 min.", "r²SCAN relaxation in a fixed cell, 7 runs (100 atoms, 24 k-points): from 72 s (8 steps) to 4.5 min (spin-polarised, 11 steps) on 16 vCPUs (AMD EPYC), summing to 21 min.", "Together these used 9.7 vCPU-hours.", "Its runs, timed or not, include those on the perfect crystal, but not any shared ones behind its elements' energies and its competing phases."]}}